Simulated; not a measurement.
{"formula": "Sr3Pd2Cu2Ge4", "space_group": "Immm", "property": "electric field gradients and quadrupole couplings", "method": {"name": "r²SCAN", "program": "our DFT code", "known_error": "In our tests on 74 crystals, 83 quadrupole couplings of various elements lay typically 10% from the measured ones, and within 25% four times in five, though small ones can be far off."}, "notes": ["The gradients are for atoms at rest. Vzz is the tensor's principal value of largest size. A coupling is the size of eQVzz/h, for the isotope's tabulated quadrupole moment Q (Stone, IAEA, INDC(NDS)-0833, 2021). A site's number counts its element's sites in the structure's order.", "The gradient at Pd is what is left of large parts that cancel. In our repeats of gradients over 0.3 × 10²¹ V/m² that passed our other checks, our DFT code's and VASP's sizes differed by over a quarter at 3 of 36 sites of Pd and 12 of 55 of Pt."], "caution": "Some of these results are doubtful; see the notes after them.", "values": {"sites": {"Sr1": {"Vzz_1e21_V_per_m2": -1.43, "asymmetry": 0.1, "isotope": "87Sr", "quadrupole_coupling_size_MHz": 10.6, "highest_NQR_line_MHz": 1.76}, "Sr2": {"Vzz_1e21_V_per_m2": 2.15, "asymmetry": 0.71, "isotope": "87Sr", "quadrupole_coupling_size_MHz": 15.8, "highest_NQR_line_MHz": 2.53}, "Pd": {"Vzz_1e21_V_per_m2": 5.11, "asymmetry": 0.01, "isotope": "105Pd", "quadrupole_coupling_size_MHz": 81.5, "highest_NQR_line_MHz": 24.4}, "Cu": {"Vzz_1e21_V_per_m2": 5.77, "asymmetry": 0.57, "Vzz_axis": "along b", "isotope": "63Cu", "quadrupole_coupling_size_MHz": 30.7, "highest_NQR_line_MHz": 16.1}, "Ge1": {"Vzz_1e21_V_per_m2": 5.76, "asymmetry": 0.44, "isotope": "73Ge", "quadrupole_coupling_size_MHz": 27.3, "highest_NQR_line_MHz": 4.48}, "Ge2": {"Vzz_1e21_V_per_m2": null}}}, "structure": {"cell": {"a": 4.331, "b": 4.508, "c": 24.293}, "sites": [["Sr", "2a", 0, 0, 0], ["Sr", "4j", 0.5, 0, 0.1474], ["Pd", "4i", 0, 0, 0.248], ["Cu", "4j", 0.5, 0, 0.4024], ["Ge", "4i", 0, 0, 0.4482], ["Ge", "4j", 0.5, 0, 0.3013]], "relaxed_in": "r²SCAN", "starting_structure": "a calculated one from the Open Quantum Materials Database"}, "ground_state": {"method": "r²SCAN", "program": "our DFT code", "energy_above_hull_meV_per_atom": 32, "magnetic_order": "none"}, "notes_on_the_results": {"notes": ["In 10²¹ V/m², Vzz comes out as +1.37 (asymmetry 0.36) at Ge2. That isn't given as a value, since it changes much with the k-points.", "By Löwdin's projections, Cu's d orbitals hold 9.72 electrons, and dxy + dx²−y² − (dxz + dyz)/2 − dz² is −0.05, with z along the axis of Vzz. These counts move charge from anions to cations, so they compare only between sites with like neighbours, and to about 0.03 electron. A positive imbalance makes Vzz more positive, but uneven p orbitals, which aren't counted, often outweigh it.", "At Sr1, Sr2, Pd and Ge1, a coarser mesh of k-points may change the gradient by up to a quarter, or by 0.04 × 10²¹ V/m² where it is small."]}, "run_times": {"this_property": ["Our DFT code, r²SCAN single point with electric field gradients, 2 runs (11 atoms): 17 s (432 k-points) and 20 s (800 k-points) on 16 vCPUs (AMD EPYC).", "Our DFT code, r²SCAN single point (11 atoms, 432 k-points): 22 s on 16 vCPUs (AMD EPYC).", "Together these used 16 vCPU-minutes."]}}